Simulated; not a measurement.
{"material": "amorphous SiO₂/largely crystalline HfO₂ with an oxide layer of 75% Dy and 25% Al", "family": "dipole layers between amorphous silica and largely crystalline hafnia", "design": {"dopant": "Dy", "codopant": "Al", "share": 25}, "added_cations_1e14_per_cm2": {"Al": 1.81, "Dy": 5.44}, "method": "Learned potentials made this structure. NEP89 quenched the two films, and PET-MAD relaxed them, and then, with every mass set to 25 u, melted the middle of the stack at 5000 K, held it at 3200 K for 4.5 ps, cooled it to 1400 K in 9 ps and then to 100 K, and relaxed it. r²SCAN in our DFT code at 500 eV (PAW, Γ point, dipole correction) then relaxed it for up to 12 steps, towards 0.12 eV/Å. Atoms tagged 0 stayed where the potentials put them, and those tagged 2 moved as one body. The undoped stacks' and crystalline oxides' values were calculated beforehand in our DFT code, with the same PAW files. A threshold shift is the vacuum step of a blank, which is the same stack with a layer of HfO₂, less this stack's. The learned potential is poor for open 4f shells, so it melted Y in place of Dy, and only the DFT relaxation tells the two apart. There Dy is trivalent, with its 4f electrons held in the core, so their levels are left out of the gap.", "check_against_measurements": "This method missed its check: for six elements, differences between mean shifts were 0.32 V off, where 0.25 was allowed and predicting no change gives 0.44. That supports a large change's direction, and not its size. The other quantities are unchecked. Measured with Al alone, in other stacks: +40 mV for each 10¹⁴/cm² (Suarez-Segovia et al., IEEE Electron Device Letters), and +0.12 V for 0.56 nm of its oxide (Zheng et al., IEEE Transactions on Electron Devices, 2022). Measured with Dy alone, in other stacks: about −0.25 V from a 1 nm cap, of which an unknown share reached the interface (Van Elshocht et al., Journal of Vacuum Science and Technology B 27, 209, 2009).", "limits": "There is no silicon channel, gate metal or fixed charge, and the layer was put at the interface by hand. The potentials have no explicit long-range electrostatics. PET-MAD's energies favour large dipoles more than r²SCAN's do, so it probably exaggerates differences between layers. The slab's free faces can set its gap. The melt's height is fixed by an assumed volume for each oxide, which the added thickness mostly repeats.", "note": "This is one small glass. Its step scatters from glass to glass by 0.6 to 1.2 V, depending on the layer, so only the mean of many is a prediction. A state's shares are as our DFT code divides it among the atoms, and another division would give other shares.", "caution": "Some of these results are doubtful; see the notes after them.", "zero_of_the_shifts": "The blank only adds HfO₂ to HfO₂, which should shift nothing, yet its vacuum step lies 0.26 ± 0.05 V from that of the stack with no layer, for an unknown cause. So the zero of these shifts is unsure by about that much, and those from the blank were mostly more negative than the measured ones.", "threshold_shift_of_all_cells_V": {"mean": -0.287, "standard_error": 0.082, "cells": 128, "mean_from_the_stack_with_no_layer": -0.023}, "r2SCAN": {"vacuum_step_hafnia_less_silica_eV": -3.436, "slab_gap_eV": 2.606, "highest_filled_state_shares": {"O": 0.96, "Si": 0.03, "Hf": 0.0, "Dy": 0.01, "Al": 0.0}, "lowest_empty_state_shares": {"O": 0.39, "Si": 0.0, "Hf": 0.61, "Dy": 0.0, "Al": 0.0}, "threshold_shift_V": 2.084, "largest_force_left_eV_per_angstrom": 0.132, "dopants": {"Al": {"effective_coordination_number": 3.84, "oxygen_bond_angstrom": 1.745, "share_of_its_oxygens_on_Si": 0.71, "share_of_its_oxygens_on_Hf": 0.14}, "Dy": {"effective_coordination_number": 5.42, "oxygen_bond_angstrom": 2.291, "share_of_its_oxygens_on_Si": 0.6, "share_of_its_oxygens_on_Hf": 0.5}}, "Si_O_Si_bridges": 39, "oxygens_on_one_Si": 19, "O_O_bonds": 0}, "structure_from_the_learned_potentials": {"cell_angstrom": [10.5, 10.5, 29.0], "elements": "O O O O Si O O Si O Si O Si O O O O O Si Si O O Si Si Si O Si O O O Si O O O Si Si O O O Si O Si O O Si O Si O O Si O O O O O Si O O O O O O Si O Si Si O O O Si O O Si O O Hf O O O O O Hf O Hf Hf O O O Hf Hf O Hf Hf O O Hf Hf O O O O O O O O O Hf O O Hf Hf O O O O O O O Hf O O O Hf Hf Hf O Hf Hf O O O Hf O O O Hf O O O Hf O Hf O Hf O O O Dy O Dy O O Dy O O Al O Dy Dy O O O O Al Dy", "tags": "11101010110011101010101001111111010100000111000000000001100111001111000111221212221211212222211111112212122121221211212111211122221221122111212211111111111111111111", "positions_angstrom": [[0.307, 4.978, 10.999], [7.647, 8.127, 9.81], [8.793, 4.141, 12.483], [5.884, 2.443, 5.582], [10.388, 4.337, 12.436], [0.564, 1.267, 5.497], [6.743, 1.886, 12.189], [8.22, 1.629, 8.382], [9.047, 6.031, 9.247], [4.075, 4.172, 10.798], [4.979, 0.571, 7.348], [3.121, 4.092, 7.765], [8.268, 9.468, 11.915], [0.283, 9.633, 9.703], [3.551, 9.037, 15.628], [8.508, 2.124, 5.343], [0.664, 2.896, 12.492], [9.2, 8.319, 5.96], [1.315, 8.566, 9.091], [8.0, 7.351, 5.354], [5.623, 0.863, 9.956], [5.835, 0.018, 8.601], [8.011, 7.979, 11.416], [1.862, 1.843, 8.86], [3.276, 1.653, 5.714], [4.211, 8.041, 9.042], [8.051, 1.966, 9.981], [3.453, 4.627, 9.333], [9.423, 7.152, 11.539], [10.207, 6.322, 10.369], [5.668, 7.671, 15.353], [0.951, 7.111, 9.74], [7.012, 6.582, 7.631], [6.961, 6.811, 15.623], [3.934, 6.487, 6.252], [2.882, 8.874, 9.426], [9.583, 1.3, 7.579], [5.411, 6.386, 5.558], [4.66, 1.943, 6.532], [0.157, 7.94, 5.31], [6.974, 6.236, 6.029], [3.615, 0.192, 17.784], [2.923, 1.606, 10.041], [6.455, 2.028, 10.651], [1.915, 0.639, 7.768], [9.534, 1.0, 5.976], [1.792, 3.168, 7.897], [2.84, 7.321, 5.393], [8.152, 7.243, 8.591], [7.395, 0.229, 8.194], [2.162, 9.77, 5.507], [4.149, 7.168, 7.694], [7.429, 4.682, 5.711], [3.195, 5.057, 6.477], [1.643, 8.293, 5.89], [5.934, 10.408, 14.442], [5.63, 3.452, 10.544], [9.048, 9.944, 5.709], [7.467, 2.858, 7.624], [8.213, 7.757, 16.055], [1.431, 0.713, 12.238], [9.698, 8.544, 16.142], [4.41, 3.12, 7.621], [1.981, 0.748, 6.123], [1.824, 2.111, 11.368], [0.643, 2.035, 10.026], [5.448, 9.019, 8.728], [0.402, 5.246, 13.678], [7.337, 3.072, 6.016], [9.196, 7.953, 7.563], [1.437, 8.235, 7.487], [2.694, 9.886, 16.666], [9.859, 9.846, 15.338], [0.721, 8.545, 19.988], [2.418, 0.501, 23.262], [0.666, 6.899, 23.686], [9.324, 3.55, 17.917], [2.422, 9.748, 21.677], [6.227, 0.922, 18.609], [5.919, 9.755, 21.674], [9.417, 0.502, 23.26], [5.919, 7.228, 21.875], [9.708, 9.98, 19.575], [5.918, 0.505, 23.258], [4.245, 5.766, 19.097], [1.599, 0.453, 16.24], [5.918, 1.978, 21.868], [7.7, 2.294, 18.051], [7.669, 8.342, 22.158], [7.669, 4.459, 23.631], [5.918, 5.754, 23.263], [0.67, 3.087, 22.16], [4.17, 4.458, 23.634], [0.638, 3.371, 19.913], [7.755, 7.421, 18.351], [4.353, 1.976, 18.609], [0.813, 5.852, 19.818], [2.65, 3.002, 18.119], [2.032, 5.799, 17.591], [9.46, 6.201, 18.155], [0.668, 4.457, 23.631], [9.419, 7.223, 21.865], [0.94, 0.516, 19.381], [7.672, 6.902, 23.685], [7.75, 8.892, 19.912], [7.669, 3.091, 22.157], [2.418, 7.22, 21.872], [6.664, 6.026, 17.091], [4.167, 8.34, 22.162], [9.511, 4.686, 19.564], [7.669, 9.709, 23.633], [0.667, 9.707, 23.628], [7.651, 3.366, 19.952], [2.418, 1.97, 21.87], [4.236, 3.395, 20.089], [9.554, 8.746, 17.887], [4.166, 6.9, 23.69], [6.019, 4.146, 15.853], [9.42, 1.973, 21.87], [0.315, 7.361, 16.167], [5.797, 3.464, 17.963], [2.437, 4.613, 19.41], [4.168, 3.091, 22.159], [5.887, 4.761, 19.614], [5.944, 8.336, 18.114], [2.581, 9.858, 19.608], [2.418, 5.751, 23.263], [5.918, 4.506, 21.676], [4.168, 1.65, 23.686], [4.17, 9.708, 23.635], [7.106, 1.416, 14.096], [7.667, 1.652, 23.683], [9.416, 9.751, 21.675], [2.217, 8.702, 17.802], [5.751, 9.71, 19.563], [9.419, 4.5, 21.674], [0.668, 1.648, 23.689], [7.473, 6.013, 19.733], [0.737, 7.208, 18.299], [4.116, 8.555, 20.05], [9.418, 5.753, 23.257], [9.074, 0.911, 18.394], [0.669, 8.336, 22.157], [2.421, 4.499, 21.678], [0.528, 2.948, 15.75], [4.647, 5.279, 11.897], [0.612, 2.083, 17.756], [4.331, 5.072, 15.978], [9.835, 0.34, 11.209], [6.834, 6.995, 12.076], [7.302, 2.343, 16.107], [6.788, 4.596, 12.549], [4.664, 7.135, 10.229], [4.407, 8.192, 12.995], [5.001, 7.068, 11.873], [4.108, 0.664, 20.104], [4.204, 6.908, 17.077], [0.734, 5.054, 15.653], [2.984, 3.328, 11.67], [5.947, 3.238, 14.141], [7.168, 5.513, 14.705], [8.987, 1.19, 13.549], [4.905, 9.0, 14.398], [0.455, 1.214, 14.304]]}, "structure_after_r2SCAN": {"cell_angstrom": [10.5, 10.5, 29.0], "elements": "O O O O Si O O Si O Si O Si O O O O O Si Si O O Si Si Si O Si O O O Si O O O Si Si O O O Si O Si O O Si O Si O O Si O O O O O Si O O O O O O Si O Si Si O O O Si O O Si O O Hf O O O O O Hf O Hf Hf O O O Hf Hf O Hf Hf O O Hf Hf O O O O O O O O O Hf O O Hf Hf O O O O O O O Hf O O O Hf Hf Hf O Hf Hf O O O Hf O O O Hf O O O Hf O Hf O Hf O O O Dy O Dy O O Dy O O Al O Dy Dy O O O O Al Dy", "tags": "11101010110011101010101001111111010100000111000000000001100111001111000111221212221211212222211111112212122121221211212111211122221221122111212211111111111111111111", "positions_angstrom": [[0.317, 4.899, 10.982], [7.704, 8.141, 9.826], [9.04, 4.051, 12.698], [5.884, 2.443, 5.582], [10.616, 4.313, 12.492], [0.564, 1.267, 5.497], [6.96, 1.934, 12.149], [8.22, 1.629, 8.382], [9.031, 6.008, 9.264], [4.203, 4.186, 10.782], [4.979, 0.571, 7.348], [3.121, 4.092, 7.765], [8.371, 9.43, 11.958], [0.358, 9.537, 9.768], [4.151, 9.03, 15.535], [8.508, 2.124, 5.343], [0.898, 2.869, 12.486], [9.2, 8.319, 5.96], [1.365, 8.482, 9.093], [8.0, 7.351, 5.354], [5.678, 0.852, 9.991], [5.835, 0.018, 8.601], [8.145, 7.959, 11.401], [1.862, 1.843, 8.86], [3.276, 1.653, 5.714], [4.261, 7.999, 9.054], [8.115, 1.981, 9.966], [3.503, 4.619, 9.349], [9.555, 7.135, 11.519], [10.253, 6.253, 10.332], [6.328, 7.784, 15.21], [1.003, 6.993, 9.665], [7.012, 6.582, 7.631], [7.564, 6.83, 15.426], [3.934, 6.487, 6.252], [2.918, 8.787, 9.477], [9.583, 1.3, 7.579], [5.411, 6.386, 5.558], [4.66, 1.943, 6.532], [0.157, 7.94, 5.31], [6.974, 6.236, 6.029], [4.212, 0.261, 17.602], [3.009, 1.673, 9.972], [6.55, 2.02, 10.627], [1.915, 0.639, 7.768], [9.534, 1.0, 5.976], [1.792, 3.168, 7.897], [2.84, 7.321, 5.393], [8.152, 7.243, 8.591], [7.395, 0.229, 8.194], [2.162, 9.77, 5.507], [4.149, 7.168, 7.694], [7.429, 4.682, 5.711], [3.195, 5.057, 6.477], [1.643, 8.293, 5.89], [6.376, 10.501, 14.404], [5.755, 3.462, 10.521], [9.048, 9.944, 5.709], [7.467, 2.858, 7.624], [8.918, 7.632, 15.858], [1.71, 0.688, 12.197], [10.438, 8.381, 15.866], [4.41, 3.12, 7.621], [1.981, 0.748, 6.123], [2.003, 2.106, 11.336], [0.709, 1.981, 10.07], [5.465, 9.019, 8.759], [0.833, 5.231, 13.617], [7.337, 3.072, 6.016], [9.196, 7.953, 7.563], [1.437, 8.235, 7.487], [3.277, 9.909, 16.525], [10.608, 9.614, 14.958], [1.411, 8.55, 19.802], [3.138, 0.529, 23.072], [1.386, 6.927, 23.496], [10.028, 3.542, 17.739], [3.142, 9.775, 21.488], [6.91, 0.968, 18.416], [6.639, 9.783, 21.485], [10.138, 0.53, 23.07], [6.639, 7.256, 21.685], [10.409, 9.974, 19.315], [6.638, 0.532, 23.069], [4.953, 5.816, 18.962], [2.122, 0.42, 16.136], [6.638, 2.006, 21.679], [8.389, 2.33, 17.819], [8.39, 8.369, 21.968], [8.389, 4.487, 23.442], [6.638, 5.782, 23.073], [1.39, 3.115, 21.97], [4.89, 4.486, 23.445], [1.352, 3.375, 19.737], [8.43, 7.442, 18.144], [5.042, 1.992, 18.438], [1.517, 5.844, 19.652], [3.372, 3.058, 17.943], [2.794, 5.834, 17.474], [10.11, 6.238, 18.085], [1.389, 4.485, 23.442], [10.139, 7.251, 21.676], [1.624, 0.538, 19.201], [8.392, 6.929, 23.495], [8.469, 8.922, 19.709], [8.39, 3.119, 21.968], [3.139, 7.248, 21.682], [7.223, 6.093, 16.921], [4.888, 8.367, 21.972], [10.216, 4.67, 19.377], [8.389, 9.737, 23.443], [1.387, 9.735, 23.439], [8.348, 3.392, 19.756], [3.139, 1.998, 21.681], [4.951, 3.41, 19.918], [10.279, 8.737, 17.609], [4.887, 6.928, 23.5], [6.47, 4.221, 15.715], [10.14, 2.001, 21.681], [1.069, 7.219, 16.001], [6.448, 3.51, 17.782], [3.163, 4.66, 19.222], [4.888, 3.118, 21.97], [6.583, 4.791, 19.429], [6.632, 8.419, 17.924], [3.261, 9.889, 19.43], [3.138, 5.778, 23.074], [6.638, 4.534, 21.487], [4.888, 1.678, 23.496], [4.89, 9.736, 23.445], [7.539, 1.48, 13.995], [8.388, 1.68, 23.494], [10.136, 9.779, 21.485], [2.891, 8.712, 17.669], [6.465, 9.757, 19.376], [10.14, 4.528, 21.484], [1.389, 1.676, 23.5], [8.101, 6.078, 19.555], [1.416, 7.174, 18.104], [4.826, 8.593, 19.861], [10.138, 5.781, 23.068], [9.739, 0.909, 18.153], [1.39, 8.364, 21.967], [3.141, 4.527, 21.489], [1.484, 3.036, 15.575], [4.789, 5.261, 11.921], [1.341, 2.159, 17.564], [4.767, 5.215, 15.756], [9.995, 0.283, 11.251], [7.017, 6.892, 12.022], [7.898, 2.448, 15.909], [7.035, 4.555, 12.414], [4.776, 7.074, 10.205], [4.773, 8.236, 12.942], [5.201, 7.029, 11.828], [4.814, 0.683, 19.924], [4.871, 7.059, 16.975], [2.131, 5.003, 15.197], [3.18, 3.294, 11.698], [6.234, 3.26, 14.095], [7.561, 5.517, 14.521], [9.393, 1.097, 13.49], [5.448, 9.04, 14.266], [0.923, 1.179, 14.192]]}, "notes_on_the_results": {"known_limit": "Where our DFT code holds a lanthanide's 4f shell in the core, it uses pslibrary's PAW files with an added f projector. That projector was set by agreement with VASP, so a repeat in VASP isn't wholly independent. "}, "run_times": ["melt and quench of 2 cells with the learned potential PET-MAD, 64 runs (164 atoms): 2,226 to 5,604 s each on 4 vCPUs (AMD EPYC, Intel Xeon).", "r²SCAN relaxation in our DFT code, 128 runs (164 atoms): 126 to 999 s each on 16 vCPUs (AMD EPYC, Intel Xeon).", "HSE06 single point in our DFT code, 4 runs (164 atoms): 630 to 1,630 s each on 16 vCPUs (AMD EPYC, Intel Xeon)."]}